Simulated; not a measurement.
{"formula": "Ba2MoO5", "space_group": "Pna2_1", "property": "Pockels effect", "method": {"name": "r²SCAN perturbation theory for χ⁽²⁾, the Raman tensors, the Born charges and the vibrations at Γ, in a clamped cell at 0 K and at low optical frequency", "program": "The DFT code, with our own scripts for combining those by Veithen, Gonze and Ghosez's formula", "known_error": "In our tests on ten bulk crystals with gaps over 1.5 eV in r²SCAN, a main entry was typically 16% from the measured one and 0.6 to 1.3 times it, but three or four times off against films of AlN and GaN, and other entries were rougher."}, "notes": ["r is in Voigt's notation, with x, y and z along a, b and c. Symmetry gives the entries that aren't listed, and all change sign in the inverted crystal.", "Each largest value is over all polarisations of the light and directions of the field. The field's sense, which isn't given, is the one that makes r positive, and its parts' signs follow that.", "A field E changes the refractive index n by −n³rE/2.", "The remaining notes are on the crystal's structure and ground state.", "In a wide-gap oxide of Ti, V, Nb, Ta, Mo or W, the gap in r²SCAN is typically 0 to 15% below the measured edge of absorption, by our tests."], "structure": {"cell": {"a": 7.474, "b": 11.373, "c": 5.825}, "sites": [["Ba", "4a", 0.0228, 0.2123, 0.0045], ["Ba", "4a", 0.1898, 0.4158, 0.5], ["Mo", "4a", 0.1894, 0.0692, 0.5054], ["O", "4a", 0.0138, 0.0029, 0.7158], ["O", "4a", 0.0354, 0.1958, 0.4754], ["O", "4a", 0.1638, 0.6192, 0.2282], ["O", "4a", 0.182, 0.6138, 0.7467], ["O", "4a", 0.2249, 0.4101, 0.9716]], "relaxed_in": "r²SCAN", "starting_structure": "a guess, made by putting other elements into another crystal's structure, and relaxing or resizing it with learned potentials"}, "values": {"largest_r_pm_per_V": 7.8, "largest_n3r_pm_per_V": 72.5, "largest_n3r_over_the_permittivity_along_the_field_pm_per_V": 2.45, "of_the_largest_r": {"light_polarised": "along c", "field": "along c", "electrons_part_pm_per_V": -0.33, "ions_part_pm_per_V": 8.12, "clamped_permittivity_along_the_field": 29.6, "vibrations_that_give_most": [{"frequency_cm-1": 128, "part_pm_per_V": 4.84, "kinetic_energy": "48% on O, 34% on Ba and 18% on Mo"}, {"frequency_cm-1": 272, "part_pm_per_V": 1.7, "kinetic_energy": "63% on O and 35% on Mo"}]}, "r_pm_per_V": {"r33": 7.8, "r13": 2.82, "r23": 2.55, "r42": 0.69, "r51": 0.3}, "electrons_parts_pm_per_V": {"r33": -0.33, "r13": -0.34, "r23": 0.16, "r42": 0.15, "r51": -0.32}, "ions_parts_pm_per_V": {"r33": 8.12, "r13": 3.17, "r23": 2.4, "r42": 0.54, "r51": 0.62}, "refractive_indices_for_light_polarised": {"along a": 2.029, "along b": 2.078, "along c": 2.103}}, "ground_state": {"method": "r²SCAN", "program": "dft", "energy_above_hull_meV_per_atom": 0, "magnetic_order": "none"}, "notes_on_the_results": {"notes": ["The electrons' response keeps r²SCAN's own gap, which is about 3.2 eV on its k-mesh, though a mesh can miss the band edges. The cell is clamped, as above its acoustic resonances, so the part that a piezoelectric strain adds is left out.", "The product n³r is largest for about the same light and field as r.", "The ratio of n³r to the clamped permittivity along the field is largest for about the same light and field as r."]}, "run_times": {"this_property": ["r²SCAN DFPT Raman tensors and χ⁽²⁾ with their ground state (32 atoms, 18 k-points, further k-points of its own for the field's response): 3.0 min on 16 vCPUs (AMD EPYC).", "r²SCAN DFPT Γ-point phonons, permittivity and Born charges with their ground state (32 atoms, 16 k-points, further k-points of its own for the field's response): 2.2 min on 16 vCPUs (AMD EPYC).", "Together these used 84 vCPU-minutes."]}}